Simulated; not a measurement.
{"formula": "Mn3B7O13I", "space_group": "F-43c", "property": "infrared spectrum", "method": {"name": "r²SCAN+U (U = 1.7 eV on Mn), from the harmonic vibrations at Γ and the Born charges, with those charges from Berry phases, and with the electronic permittivity in HSE06", "program": "dft", "known_error": "In our tests of r²SCAN on 200 measured infrared and Raman lines of 41 crystals, half of the frequencies were within 1.6% and nine in ten within 7%, soft ones worst, but no intensity was compared with a measurement; none of those tests was on a magnet."}, "notes": ["In our tests HSE06's electronic permittivity was 5% below the measured one in MnO, and 7 to 25% below PBEsol+U's in four oxides.", "By symmetry, the optical modes are 4A1 + 10E, seen in Raman spectra alone; 19T2, seen in both Raman and infrared spectra; and 6A2 + 18T1, seen in neither.", "Only a few kinds of bond are examined in naming a mode's motion, so it may also stretch others.", "The magnetic order has less symmetry than the atoms, and the modes are averaged over its domains, so any splitting that it causes is left out.", "The lines are at their harmonic, transverse frequencies. Stability away from Γ wasn't calculated. Intensities are areas, averaged over directions and for a mole of the formula as it's written. A relative one has the largest as 100, and is null where symmetry forbids the line. Only the main shares of the kinetic energy are given.", "The values leave out spin–orbit coupling.", "The remaining notes are on the crystal's structure and ground state.", "In our tests on oxides of divalent Mn or Ni, the gap in r²SCAN with a U was mostly too narrow, by up to 1.8 eV.", "r²SCAN+U can choose the wrong magnetic order, or give one to a crystal that really has none."], "values": {"infrared_active_lines": 19, "strongest_line_cm-1": 948, "its_intensity_km_per_mol": 10835, "total_intensity_km_per_mol": 22466, "highest_polar_longitudinal_frequency_cm-1": 1223, "lines": [{"frequency_cm-1": 71, "symmetry": "T2", "relative_intensity": 0, "raman_active": true, "kinetic_energy": "Mn 87%"}, {"frequency_cm-1": 87, "symmetry": "T1", "relative_intensity": null, "raman_active": false, "kinetic_energy": "I 97%"}, {"frequency_cm-1": 91, "symmetry": "E", "relative_intensity": null, "raman_active": true, "kinetic_energy": "Mn 99%"}, {"frequency_cm-1": 99, "symmetry": "T2", "relative_intensity": 0, "raman_active": true, "kinetic_energy": "I 76%"}, {"frequency_cm-1": 158, "symmetry": "T1", "relative_intensity": null, "raman_active": false, "kinetic_energy": "Mn 73%"}, {"frequency_cm-1": 165, "symmetry": "A2", "relative_intensity": null, "raman_active": false, "kinetic_energy": "Mn 99%"}, {"frequency_cm-1": 171, "symmetry": "T2", "relative_intensity": 0, "raman_active": true, "kinetic_energy": "O 61%, Mn 22%, B 17%"}, {"frequency_cm-1": 188, "symmetry": "T2", "relative_intensity": 13, "raman_active": true, "kinetic_energy": "Mn 57%, O 31%"}, {"frequency_cm-1": 192, "symmetry": "T1", "relative_intensity": null, "raman_active": false, "kinetic_energy": "Mn 76%"}, {"frequency_cm-1": 214, "symmetry": "T2", "relative_intensity": 7, "raman_active": true, "kinetic_energy": "Mn 62%, O 31%"}, {"frequency_cm-1": 223, "symmetry": "E", "relative_intensity": null, "raman_active": true, "kinetic_energy": "O 83%, B 16%"}, {"frequency_cm-1": 237, "symmetry": "T1", "relative_intensity": null, "raman_active": false, "kinetic_energy": "O 67%, Mn 17%"}, {"frequency_cm-1": 278, "symmetry": "T2", "relative_intensity": 1, "raman_active": true, "kinetic_energy": "O 55%, B 25%, Mn 19%"}, {"frequency_cm-1": 323, "symmetry": "T1", "relative_intensity": null, "raman_active": false, "kinetic_energy": "O 72%, Mn 17%"}, {"frequency_cm-1": 326, "symmetry": "T1", "relative_intensity": null, "raman_active": false, "kinetic_energy": "O 91%"}, {"frequency_cm-1": 348, "symmetry": "A1", "relative_intensity": null, "raman_active": true, "kinetic_energy": "O 93%"}, {"frequency_cm-1": 359, "symmetry": "T2", "relative_intensity": 0, "raman_active": true, "kinetic_energy": "O 79%, B 20%"}, {"frequency_cm-1": 362, "symmetry": "A2", "relative_intensity": null, "raman_active": false, "kinetic_energy": "O 84%"}, {"frequency_cm-1": 387, "symmetry": "T1", "relative_intensity": null, "raman_active": false, "kinetic_energy": "O 71%, B 26%"}, {"frequency_cm-1": 411, "symmetry": "E", "relative_intensity": null, "raman_active": true, "kinetic_energy": "O 93%"}, {"frequency_cm-1": 422, "symmetry": "T2", "relative_intensity": 6, "raman_active": true, "kinetic_energy": "O 85%"}, {"frequency_cm-1": 457, "symmetry": "E", "relative_intensity": null, "raman_active": true, "kinetic_energy": "O 80%, B 20%"}, {"frequency_cm-1": 461, "symmetry": "T1", "relative_intensity": null, "raman_active": false, "kinetic_energy": "O 78%, B 18%"}, {"frequency_cm-1": 471, "symmetry": "T2", "relative_intensity": 11, "raman_active": true, "kinetic_energy": "O 71%, B 27%"}, {"frequency_cm-1": 495, "symmetry": "T1", "relative_intensity": null, "raman_active": false, "kinetic_energy": "O 69%, B 30%"}, {"frequency_cm-1": 544, "symmetry": "T1", "relative_intensity": null, "raman_active": false, "kinetic_energy": "O 75%, B 22%"}, {"frequency_cm-1": 559, "symmetry": "T2", "relative_intensity": 0, "raman_active": true, "kinetic_energy": "O 83%, B 16%"}, {"frequency_cm-1": 595, "symmetry": "T1", "relative_intensity": null, "raman_active": false, "kinetic_energy": "O 61%, B 37%"}, {"frequency_cm-1": 606, "symmetry": "A2", "relative_intensity": null, "raman_active": false, "kinetic_energy": "O 78%, B 21%"}, {"frequency_cm-1": 615, "symmetry": "E", "relative_intensity": null, "raman_active": true, "kinetic_energy": "O 79%, B 21%"}, {"frequency_cm-1": 617, "symmetry": "T2", "relative_intensity": 2, "raman_active": true, "kinetic_energy": "O 73%, B 27%"}, {"frequency_cm-1": 624, "symmetry": "A1", "relative_intensity": null, "raman_active": true, "kinetic_energy": "O 71%, B 29%"}, {"frequency_cm-1": 668, "symmetry": "T1", "relative_intensity": null, "raman_active": false, "kinetic_energy": "O 79%, B 21%"}, {"frequency_cm-1": 672, "symmetry": "T2", "relative_intensity": 0, "raman_active": true, "kinetic_energy": "O 72%, B 28%"}, {"frequency_cm-1": 716, "symmetry": "A2", "relative_intensity": null, "raman_active": false, "kinetic_energy": "O 72%, B 28%"}, {"frequency_cm-1": 742, "symmetry": "E", "relative_intensity": null, "raman_active": true, "kinetic_energy": "O 93%"}, {"frequency_cm-1": 794, "symmetry": "T1", "relative_intensity": null, "raman_active": false, "kinetic_energy": "O 86%"}, {"frequency_cm-1": 794, "symmetry": "T2", "relative_intensity": 0, "raman_active": true, "kinetic_energy": "O 88%"}, {"frequency_cm-1": 856, "symmetry": "E", "relative_intensity": null, "raman_active": true, "kinetic_energy": "O 90%"}, {"frequency_cm-1": 867, "symmetry": "T2", "relative_intensity": 20, "raman_active": true, "kinetic_energy": "O 74%, B 26%"}, {"frequency_cm-1": 893, "symmetry": "A1", "relative_intensity": null, "raman_active": true, "kinetic_energy": "O 72%, B 28%"}, {"frequency_cm-1": 930, "symmetry": "A2", "relative_intensity": null, "raman_active": false, "kinetic_energy": "B 79%, O 21%", "motion": "stretches B–O"}, {"frequency_cm-1": 942, "symmetry": "T2", "relative_intensity": 5, "raman_active": true, "kinetic_energy": "B 65%, O 35%", "motion": "stretches B–O"}, {"frequency_cm-1": 948, "symmetry": "T2", "relative_intensity": 100, "raman_active": true, "kinetic_energy": "B 65%, O 35%", "motion": "stretches B–O"}, {"frequency_cm-1": 948, "symmetry": "T1", "relative_intensity": null, "raman_active": false, "kinetic_energy": "O 61%, B 39%", "motion": "stretches B–O"}, {"frequency_cm-1": 952, "symmetry": "T1", "relative_intensity": null, "raman_active": false, "kinetic_energy": "O 74%, B 26%", "motion": "stretches B–O"}, {"frequency_cm-1": 958, "symmetry": "E", "relative_intensity": null, "raman_active": true, "kinetic_energy": "B 61%, O 39%", "motion": "stretches B–O"}, {"frequency_cm-1": 1039, "symmetry": "T2", "relative_intensity": 8, "raman_active": true, "kinetic_energy": "B 65%, O 35%", "motion": "stretches B–O"}, {"frequency_cm-1": 1051, "symmetry": "T1", "relative_intensity": null, "raman_active": false, "kinetic_energy": "B 63%, O 37%", "motion": "stretches B–O"}, {"frequency_cm-1": 1056, "symmetry": "A1", "relative_intensity": null, "raman_active": true, "kinetic_energy": "O 65%, B 35%", "motion": "stretches B–O"}, {"frequency_cm-1": 1070, "symmetry": "T2", "relative_intensity": 0, "raman_active": true, "kinetic_energy": "B 79%, O 21%", "motion": "stretches B–O"}, {"frequency_cm-1": 1120, "symmetry": "T1", "relative_intensity": null, "raman_active": false, "kinetic_energy": "B 77%, O 23%", "motion": "stretches B–O"}, {"frequency_cm-1": 1127, "symmetry": "E", "relative_intensity": null, "raman_active": true, "kinetic_energy": "B 94%", "motion": "stretches B–O"}, {"frequency_cm-1": 1155, "symmetry": "T2", "relative_intensity": 30, "raman_active": true, "kinetic_energy": "B 79%, O 21%", "motion": "stretches B–O"}, {"frequency_cm-1": 1172, "symmetry": "A2", "relative_intensity": null, "raman_active": false, "kinetic_energy": "B 56%, O 44%", "motion": "stretches B–O"}, {"frequency_cm-1": 1210, "symmetry": "E", "relative_intensity": null, "raman_active": true, "kinetic_energy": "B 65%, O 35%", "motion": "stretches B–O"}, {"frequency_cm-1": 1221, "symmetry": "T1", "relative_intensity": null, "raman_active": false, "kinetic_energy": "B 72%, O 28%", "motion": "stretches B–O"}]}, "structure": {"cell": {"a": 12.321}, "sites": [["Mn", "24c", 0, 0.25, 0.25], ["B", "24d", 0.25, 0, 0], ["B", "32e", 0.0794, 0.0794, 0.0794], ["O", "8a", 0, 0, 0], ["O", "96h", 0.022, 0.0938, 0.1798], ["I", "8b", 0.25, 0.25, 0.25]], "relaxed_in": "r²SCAN+U (U = 1.7 eV on Mn)", "starting_structure": "a calculated one from the Materials Project"}, "ground_state": {"method": "r²SCAN+U", "program": "dft", "energy_above_hull_meV_per_atom": 0, "magnetic_order": "antiferromagnetic"}, "notes_on_the_results": {"notes": ["The Born charges, as means over directions and each element's atoms, are 2.51 for Mn, 2.56 for B, −1.88 for O and −1.05 for I. A line's dipole needn't follow from the mean Born charges, since their principal values run from −2.44 to −1.17 for O. A flat surface's strongest phonon polariton, at which the permittivity is −1, lies at 1199 cm⁻¹, and most of its motion is that of lines of higher frequency than the one at 948 cm⁻¹."]}, "run_times": {"this_property": ["r²SCAN+U finite-difference Γ-point phonons with their ground state (48 atoms, 3×3×3 k-mesh, spin-polarised): 38 min on 16 vCPUs (AMD EPYC).", "r²SCAN+U single point with Berry-phase polarisation, 49 runs (48 atoms, 3×3×3 k-mesh, spin-polarised): 19 to 67 s each on 16 vCPUs, summing to 26 min.", "HSE06 single point (48 atoms, 2×2×2 k-mesh, spin-polarised): 49 s on 16 vCPUs (AMD EPYC).", "HSE06 DFPT permittivity and Born charges with their ground state (48 atoms, 2×2×2 k-mesh, further k-points of its own for the field's response, spin-polarised): 13 min on 32 vCPUs (AMD EPYC).", "Together these used 24 vCPU-hours."]}}